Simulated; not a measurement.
{"formula": "RbGaS2", "space_group": "C2/c", "property": "lattice thermal conductivity", "of": {"temperature_K": 300}, "method": {"name": "the phonons' Boltzmann equation with three-phonon, four-phonon and isotope scattering, and wave-like tunnelling between branches, on forces from r²SCAN+rVV10", "program": "The DFT code, phono3py 4.13 and FourPhonon 1.3, with our own scripts for the force constants", "known_error": "In our test of r²SCAN near 300 K on 44 crystals that are bonded in three dimensions, it lay typically 13% above single crystals' measured values and 50% above polycrystals', and one in ten was off by a factor of 2."}, "notes": ["The conductivity is a mean over directions, for the perfect lattice as it is at 0 K, whether or not that survives to this temperature.", "The force constants were fitted to the forces in 70 randomly displaced supercells, with Born charges found by perturbation theory with r²SCAN.", "The strongest bonds set the cubic forces' share, which says little of a loosely held atom.", "The carriers' medians are weighted by the heat that each mode carries, and that of the free path needn't be the product of the other two. These medians follow whichever modes still carry the heat, so more scattering can raise them.", "Branches are counted from the lowest at each wavevector.", "The phonons' mesh has 150 wavevectors, and a listed mode's share of the heat is that of all its equivalent wavevectors together. The modes nearest Γ also stand for the longer waves that the mesh misses, so their shares, and those of the lowest frequencies, depend on the mesh.", "Tunnelling between branches is in the conductivity, and is left out of the shares of the heat and of the medians.", "An element's sites are numbered in the order in which the structure lists them.", "Wavevectors q are in the reciprocal axes of the conventional cell.", "The remaining notes are on the crystal's structure and ground state.", "The gap in r²SCAN+rVV10 is typically 20 to 30% too narrow, by our tests."], "caution": "The crystal's structure or ground state is in some doubt; see the notes after the results.", "values": {"conductivity_W_per_m_K": 1.2, "conductivity_by_axis_W_per_m_K": {"a": 1.4, "b": 1.4, "c": 0.74}, "principal_conductivities_W_per_m_K": [0.71, 1.4, 1.4], "isotopically_pure_conductivity_W_per_m_K": 1.2, "conductivity_in_100_nm_grains_W_per_m_K": 0.88, "conductivity_by_axis_within_one_100_nm_grain_W_per_m_K": {"a": 1.1, "b": 1.1, "c": 0.51}, "frequency_below_which_heat_is_carried_in_100_nm_grains_cm-1": {"50%": 35, "90%": 177}, "percent_of_heat_by_the_lowest_three_branches_in_100_nm_grains": 60, "lattice_thermal_diffusivity_mm2_per_s": 0.79, "isochoric_heat_capacity_MJ_per_m3_K": 1.47, "heat_carriers": {"median_free_path_nm": 32, "median_speed_km_per_s": 2.0, "median_lifetime_ps": 13, "percent_of_heat_capacity_that_carries_half_the_heat": 0.42}, "frequency_below_which_heat_is_carried_cm-1": {"50%": 30, "90%": 125}, "percent_of_heat_by_frequency_cm-1": {"0 to 50": 77, "50 to 100": 10, "100 to 150": 4, "150 to 200": 3, "200 to 250": 0, "250 to 300": 0, "300 to 350": 3, "over 350": 2}, "percent_of_heat_by_branch": {"1": 24, "2": 26, "3": 21, "4": 4, "5": 3, "6": 0, "7 to 96": 23}, "modes_that_carry_the_most_heat": [{"branch": 3, "at": "q = (0, 1/5, 0)", "equivalent_wavevectors": 2, "frequency_cm-1": 25, "speed_km_per_s": 3.7, "lifetime_ps": 31, "percent_of_heat": 5.2}, {"branch": 3, "at": "q = (1/5, 0, 0)", "equivalent_wavevectors": 2, "frequency_cm-1": 25, "speed_km_per_s": 3.7, "lifetime_ps": 28, "percent_of_heat": 4.7}, {"branch": 3, "at": "q = (0, 0, 1/3)", "equivalent_wavevectors": 2, "frequency_cm-1": 30, "speed_km_per_s": 3.8, "lifetime_ps": 16, "percent_of_heat": 3.5}, {"branch": 2, "at": "q = (0, 1/5, 1/3)", "equivalent_wavevectors": 4, "frequency_cm-1": 24, "speed_km_per_s": 2.5, "lifetime_ps": 23, "percent_of_heat": 3.5}, {"branch": 2, "at": "q = (1/5, 0, 0)", "equivalent_wavevectors": 2, "frequency_cm-1": 19, "speed_km_per_s": 2.8, "lifetime_ps": 28, "percent_of_heat": 2.7}, {"branch": 1, "at": "q = (0, 1/5, 1/3)", "equivalent_wavevectors": 4, "frequency_cm-1": 20, "speed_km_per_s": 2.1, "lifetime_ps": 26, "percent_of_heat": 2.6}, {"branch": 2, "at": "q = (0, 0, 1/3)", "equivalent_wavevectors": 2, "frequency_cm-1": 15, "speed_km_per_s": 1.6, "lifetime_ps": 63, "percent_of_heat": 2.5}, {"branch": 2, "at": "q = (1/5, 0, −1/3)", "equivalent_wavevectors": 2, "frequency_cm-1": 24, "speed_km_per_s": 2.7, "lifetime_ps": 26, "percent_of_heat": 2.5}], "heat_capacity_weighted_anharmonic_linewidth_percent_of_frequency": 3.6, "cubic_forces_at_classical_thermal_displacements_percent_of_harmonic": 19, "four_phonon_percent_of_heat_carrying_phonons_scattering": 13, "tunnelling_percent_of_conductivity": 18}, "structure": {"cell": {"a": 10.458, "b": 10.457, "c": 15.39, "beta": 99.79}, "sites": [["Rb", "8f", 0.0366, 0.1872, 0.394], ["Rb", "8f", 0.2142, 0.4381, 0.106], ["Ga", "8f", 0.1029, 0.1891, 0.6673], ["Ga", "8f", 0.1441, 0.436, 0.833], ["S", "4e", 0, 0.4325, 0.25], ["S", "4e", 0, 0.9425, 0.25], ["S", "8f", 0.0433, 0.3126, 0.9248], ["S", "8f", 0.2072, 0.0628, 0.5785], ["S", "8f", 0.2449, 0.1876, 0.2496]], "relaxed_in": "r²SCAN+rVV10", "starting_structure": "a measured one from the Crystallography Open Database"}, "ground_state": {"method": "r²SCAN+rVV10", "program": "dft", "energy_above_hull_meV_per_atom": 0, "magnetic_order": "none"}, "notes_on_the_results": {"notes": ["The direction of the lowest principal value lies 2° from the normal to a and b.", "The conductivity would be 15% higher without four-phonon scattering, and unchanged in the relaxation-time approximation.", "Our own correction for the longest sound waves, which phono3py's mesh samples poorly, gives 17% of the conductivity.", "The grains' walls are taken to scatter every phonon. The conductivity in grains includes 0.21 W/(m K) of tunnelling, which was calculated again with the walls' scattering added to the modes' widths. The values by axis within one grain include tunnelling.", "Tunnelling isn't calculated again for the mean values without four-phonon scattering and with one isotope of each element, but is held at 0.21 W/(m K).", "By the fitted force constants, the lowest optical mode at Γ is 37 cm⁻¹, moving the atoms mostly along b, with 37% of its kinetic energy on Rb (19% on Rb1 and 18% on Rb2), 33% on Ga (17% on Ga2 and 17% on Ga1) and 30% on S; and the lowest mode of the waves that double the cell, at q = (0, 0, 1/2), is 18 cm⁻¹, with 38% of its kinetic energy on Rb (20% on Rb2 and 19% on Rb1), 32% on Ga (16% on Ga2 and 16% on Ga1) and 29% on S. Under 40 cm⁻¹ the fit can be off by tens of cm⁻¹, and can hide a weak instability. A mode can be low because its atoms are heavy, so these shares needn't show which atom is held most loosely.", "A separate calculation of its harmonic spectrum, by frozen waves, found no imaginary mode at its own wavevectors.", "The remaining notes are on the crystal's structure and ground state.", "Learned potentials relaxed some other structures of this formula and put them higher, and DFT didn't calculate them, so one may still be lower."]}, "run_times": {"this_property": ["Drawing of randomly displaced supercells: 4 s on 4 vCPUs (AMD EPYC).", "r²SCAN+rVV10 single point, 74 runs: from 8 s (96 atoms, 2 k-points) to 2.0 min (160 atoms, 2×2×2 k-mesh) on 16 vCPUs, summing to 40 min.", "r²SCAN DFPT permittivity and Born charges with their ground state (32 atoms, 16 k-points, further k-points of its own for the field's response): 64 s on 16 vCPUs (Intel Xeon).", "phono3py and FourPhonon, phonon Boltzmann transport with three-phonon scattering and randomly sampled four-phonon processes, after a fit of force constants to given forces (32 atoms, 150 three-phonon q-points): 11 min on 16 vCPUs (AMD EPYC).", "Together these used 14 vCPU-hours."]}}